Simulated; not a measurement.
{"formula": "Pd3Au4Zn4", "space_group": "Immm", "property": "Mössbauer parameters", "of": {"nucleus": "197Au"}, "method": {"name": "r²SCAN", "program": "dft", "known_error": "Those of linear gold(I) were 11 to 38% too small, and those of square-planar gold(III) up to 1.9 mm/s off, most of all where the measured one is near zero."}, "notes": ["Spin–orbit coupling is left out, which can move the gradients at and beside Au. In our tests it moved some heavy elements' by next to nothing, and Bi's in Bi₂Se₃ by over half."], "values": {"sites": {"Au1": {"isomer_shift_mm_per_s": null, "quadrupole_splitting_mm_per_s": 0.88, "Vzz_1e21_V_per_m2": 8.3, "asymmetry": 0.13, "Vzz_axis": "along b"}, "Au2": {"isomer_shift_mm_per_s": null, "quadrupole_splitting_mm_per_s": 1.08, "Vzz_1e21_V_per_m2": 9.99, "asymmetry": 0.31, "Vzz_axis": "along b"}}}, "structure": {"cell": {"a": 2.898, "b": 3.302, "c": 35.144}, "sites": [["Pd", "2a", 0, 0, 0], ["Pd", "4i", 0, 0, 0.362], ["Au", "4i", 0, 0, 0.0856], ["Au", "4i", 0, 0, 0.2781], ["Zn", "4i", 0, 0, 0.1766], ["Zn", "4i", 0, 0, 0.458]], "relaxed_in": "r²SCAN", "starting_structure": "a calculated one from the Alexandria database"}, "ground_state": {"method": "r²SCAN", "program": "dft", "energy_above_hull_meV_per_atom": 26, "magnetic_order": "none"}, "notes_on_the_results": {"notes": ["The parameters are for atoms at rest. Velocities are for the γ ray of 77.3 keV. The splitting has the sign of eQVzz, for the ground level's tabulated quadrupole moment Q of +547 mb (Stone, IAEA, INDC(NDS)-0833, 2021). A site's number counts its element's sites in the structure's order.", "At Au1 the isomer shift comes out as +1.41 mm/s.", "At Au2 the isomer shift comes out as +0.82 mm/s.", "By Löwdin's projections in the DFT code, Au1's d orbitals hold 9.77 electrons, and dxy + dx²−y² − (dxz + dyz)/2 − dz² is −0.01, with z along the axis of Vzz; Au2's d orbitals hold 9.79 electrons, and dxy + dx²−y² − (dxz + dyz)/2 − dz² is −0.01, with z along the axis of Vzz. These counts move charge from anions to cations, so they compare only between sites with like neighbours, and to about 0.03 electron. A positive imbalance makes Vzz more positive, but uneven p orbitals, which aren't counted, often outweigh it.", "The isomer shift is against a source in Pt, from the density at the nucleus by a straight line that is fitted to the measured shifts of 12 sites. It misses those by nearly a fifth of their range, so the shift isn't given as a value.", "The remaining notes are on the crystal's structure and ground state.", "The crystal's relaxation began in space group C2/m with 11 atoms in the primitive cell, and ended within 0.03 Å of the higher symmetry of space group Immm."]}, "run_times": {"this_property": ["r²SCAN single point with electric field gradients (11 atoms, 1,144 k-points): 28 s on 16 vCPUs (Intel Xeon).", "r²SCAN single point with electric field gradients on a coarser k-mesh as a check (11 atoms, 520 k-points): 41 s on 4 vCPUs (Intel Xeon).", "r²SCAN single point (11 atoms, 520 k-points): 27 s on 16 vCPUs (AMD EPYC).", "Together these used 17 vCPU-minutes."]}}